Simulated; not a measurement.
{"formula": "TiPN3", "space_group": "C2/c", "property": "band gap", "method": {"name": "HSE06, without phonons or spin–orbit coupling, but for the values that name the coupling", "program": "dft", "known_error": "In our tests on 150 semiconductors to which it gave 1 to 4 eV, HSE06 missed the measured gap by 0.3 eV on average, and was up to about 1 eV too narrow in ionic ones."}, "notes": ["Coordinates of k are in the reciprocal axes of the conventional cell."], "caution": "The crystal's structure or ground state is in some doubt; see the notes after the results.", "values": {"band_gap_eV": 1.66, "gap_type": "indirect", "valence_top_at": "zone-boundary point k = (1, 0, 0)", "conduction_bottom_at": "zone-boundary point k = (0.5, 0.5, −0.5)", "least_direct_gap_eV": 2.1, "least_direct_gap_at": "zone-boundary point k = (1, 0, 0)", "band_gap_with_spin_orbit_eV": 1.66}, "structure": {"cell": {"a": 9.349, "b": 8.65, "c": 4.965, "beta": 101.72}, "sites": [["Ti", "4e", 0, 0.104, 0.25], ["Ti", "4e", 0, 0.7156, 0.25], ["P", "8f", 0.2004, 0.413, 0.2936], ["N", "8f", 0.12, 0.0953, 0.6386], ["N", "8f", 0.1197, 0.2656, 0.1309], ["N", "8f", 0.1455, 0.4355, 0.5913]], "relaxed_in": "r²SCAN", "starting_structure": "a calculated one from the Materials Project"}, "ground_state": {"method": "r²SCAN", "program": "dft", "energy_above_hull_meV_per_atom": 76, "band_gap_eV": 0.86, "magnetic_order": "none"}, "notes_on_the_results": {"notes": ["Spin–orbit coupling doesn't change the gap in r²SCAN on this structure, and so is taken not to change HSE06's.", "The remaining notes are on the crystal's structure and ground state.", "Started from a learned potential's guess instead, DFT relaxes the crystal into another form, with space group C2/c and 10.47 Å³ per atom, which is 76 meV per atom lower.", "The crystal lies 76 meV per atom above another structure of this formula, one from our own calculations in space group C2/c too but with its atoms arranged differently."]}, "run_times": {"this_property": ["HSE06 single point with band energies (20 atoms, 75 k-points, bands at 4 k-points): 25 s on 16 vCPUs (AMD EPYC).", "r²SCAN+SOC single point with band energies (20 atoms, 75 k-points, with a search for the band edges over many further k-points): 21 s on 16 vCPUs (AMD EPYC).", "Together these used 12 vCPU-minutes.", "Of these, the runs added for a study of the band edges with spin–orbit coupling (methods run: r²SCAN+SOC) used 5.6 vCPU-minutes.", "A calculation may also rest on runs that weren't added for it."]}}